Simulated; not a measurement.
{"formula": "Ag3ZnIn2", "space_group": "C2/c", "property": "optical response and colour of a metal", "method": {"name": "r²SCAN", "program": "dft", "known_error": "In our tests on 21 metals, its reflectance near 633 nm missed the measured one by 4 percentage points in the median, but by 19 to 28 in copper, TiN and AuAl₂, and in an earlier test by 38 in VN."}, "notes": ["The spectrum is that of independent particles, without local fields or spin–orbit coupling. The free electrons' damping isn't calculated, but taken as 0.1 eV. The transitions between bands are smeared by 0.1 eV, and their lifetimes, which would smooth peaks and dips, are left out.", "A reflectance is a flat surface's at normal incidence, and the colour is that of its mirror reflection in daylight. They and ε are means over polarisations. The film is free-standing and has that mean ε, and the sunlight is AM1.5G. The sphere is far smaller than the wavelength, and a value for a range is a mean over photon energy.", "r²SCAN puts the filled d bands of Ag too high, so any transitions from them begin too low, in a true metal by some tenths of an eV.", "The lowest plasmon is taken as the first energy at which ε₁ rises through zero with an ε₂ under 2, or under 5 if that zero is sharp. The strongest peak of energy loss can lie far higher. Over 8 eV ε₁ often grazes zero, so the plasmon can be many eV wide, and another zero could have counted. Its energy hasn't been tested against measurement."], "values": {"unscreened_plasma_energy_of_free_electrons_eV": 5.94, "least_unscreened_plasma_energy_over_polarisations_eV": 5.57, "polarisation_of_plasmon_and_onset": "in the direction in which the crystal conducts best", "lowest_plasmon_eV": 9.97, "interband_onset_eV": null, "reflectance_percent": {"450 nm": 77, "550 nm": 76, "633 nm": 75, "650 nm": 75}, "permittivity_at_633_nm": {"ε1": -22, "ε2": 27}, "interband_ε2": {"0.5 eV": 100, "0.75 eV": 64, "1 eV": 53, "1.25 eV": 46, "1.5 eV": 38, "2 eV": 25, "3 eV": 8.7, "5 eV": 2.3}, "plasmonic_quality_−ε1/ε2_at_633_nm": 0.82, "colour_CIELAB": {"L*": 90, "a*": 0, "b*": -1, "C*": 1}, "sunlight_absorbed_by_an_opaque_piece_percent": 23, "daylight_through_a_10_nm_film_percent": 15, "width_of_hyperbolic_range_eV": 0.0, "absorption_of_a_small_sphere_in_water_um2_per_um3": {"400 to 700 nm": 9.0, "700 to 1350 nm": 2.8}, "mean_interband_ε2_from_800_to_2500_nm": 56}, "structure": {"cell": {"a": 7.281, "b": 7.26, "c": 9.256, "beta": 111.15}, "sites": [["Ag", "4e", 0, 0.1731, 0.25], ["Ag", "8f", 0.1954, 0.4173, 0.0657], ["Zn", "4e", 0, 0.5406, 0.25], ["In", "8f", 0.1136, 0.1605, 0.6029]], "relaxed_in": "r²SCAN", "starting_structure": "a calculated one from the Alexandria database"}, "ground_state": {"method": "r²SCAN", "program": "dft", "energy_above_hull_meV_per_atom": 49, "magnetic_order": "none"}, "notes_on_the_results": {"notes": ["The free electrons' plasma energy is 5.94 eV (6.2 at 10° from a, 6.0 along b and 5.6 nearly perpendicular to the ab plane). The plasmon is given for light polarised in the direction in which the crystal conducts best. With the transitions between bands, the lowest plasmon lies at 9.97 eV, where that polarisation's ε₁ rises through zero and ε₂, with the free electrons' part, is 1.3.", "For light polarised in the direction in which the crystal conducts best, the ε₂ of the transitions between bands is already over 1 at 0.3 eV, the lowest energy that is looked at, so no onset is given. A clear window, in which it stays under 1 just above the plasmon, is looked for only where the plasmon lies under 5 eV.", "At 633 nm, by axis, ε is −27 + 27i at 17° from a, −27 + 25i along b and −12 + 28i at 38° from c. Depending on the polarisation, the reflectance runs from 68 to 79%, a contrast of 11 points.", "The absorption of a small sphere of it in water has no strong, clear peak between 0.5 and 5 eV, but rises to 229 μm² per μm³ by 5 eV. The sphere's plasmon needs ε₁ near −3.5 and a small ε₂."]}, "run_times": {"this_property": ["r²SCAN single point with independent-particle optics (12 atoms, 300 k-points, 163 bands, k·p interpolation between the k-points): 63 s on 16 vCPUs (AMD EPYC)."]}}